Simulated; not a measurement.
{"formula": "Ta3Zn3C", "space_group": "Fd-3m", "property": "relaxed structure and formation energy", "method": {"name": "r²SCAN", "program": "dft", "known_error": "On alloys and other crystals with few anions or none in our tests, it missed measured formation enthalpies by 0.05 eV per atom and volumes by 1.5% on average. Its competing phases and elements may have used any of our builds. Put on one zero, their energies agreed within 0.13 meV per atom in nine of ten, but about one magnetic run in fifty ended in another state."}, "notes": ["A learned potential took the relaxation's first steps, and DFT finished it. No distortion of lower symmetry was looked for, except any that an order of spins or orbitals brings, so the crystal may be unstable against one.", "The values with spin–orbit coupling rest on a further run, with no atom moved. All the others leave it out.", "The hull is built from a list of measured and predicted phases of these elements, in the same method. Most of those were relaxed by a learned potential and then loosely by DFT, which in a few left the potential's cell as it was.", "In our tests the cohesive energies of 22 transition metals missed by 0.4 eV per atom on average, and a compound carries its elements' errors in proportion.", "The states at the Fermi level are averaged over about 0.1 eV.", "A label such as Zn1 counts that element's sites, in the structure's order.", "The formation energy is relative to bcc Ta, hcp Zn and graphite.", "Our list of phases has no other structure of this formula, so none was compared."], "structure": {"origin_choice": 2, "cell": {"a": 11.661}, "sites": [["Ta", "48f", 0.4446, 0.125, 0.125], ["Zn", "16c", 0, 0, 0], ["Zn", "32e", 0.2069, 0.2069, 0.2069], ["C", "16d", 0.5, 0.5, 0.5]], "relaxed_in": "r²SCAN", "before_relaxation": {"source": "a calculated one from the Alexandria database", "space_group": "Fd-3m", "origin_choice": 2, "cell": {"a": 11.76}, "sites": [["Ta", "48f", 0.445, 0.125, 0.125], ["Zn", "16c", 0, 0, 0], ["Zn", "32e", 0.2076, 0.2076, 0.2076], ["C", "16d", 0.5, 0.5, 0.5]]}}, "values": {"formation_energy_eV_per_atom": -0.394, "energy_above_hull_meV_per_atom": 0, "cohesive_energy_eV_per_atom": 5.52, "band_gap_eV": 0.0, "states_at_fermi_level_per_eV_per_atom": 0.32, "unenhanced_sommerfeld_coefficient_mJ_per_K2_per_mol_of_atoms": 0.75, "density_g_per_cm3": 12.58, "volume_Å3_per_atom": 14.16, "magnetic_order": "none", "formation_energy_with_spin_orbit_eV_per_atom": -0.4, "band_gap_with_spin_orbit_eV": 0.0, "states_at_fermi_level_with_spin_orbit_per_eV_per_atom": 0.32, "dimensions_of_bonding": 3, "is_polar": false, "nearest_neighbours_Å": {"Ta–C": 2.16, "Zn–Zn": 2.52}, "neighbours": {"Ta": "2 C at 2.16 Å (145° apart), 6 Zn (2 at 2.78, 2 at 3.07 and 2 at 3.08 Å) and 8 Ta (4 at 2.97 and 4 at 3.13 Å)", "Zn1": "6 Zn at 2.52 Å and 6 Ta at 3.07 Å [icosahedron]", "Zn2": "6 Zn (3 at 2.52 and 3 at 2.70 Å) and 6 Ta (3 at 2.78 and 3 at 3.08 Å)", "C": "6 Ta at 2.16 Å [CTa₆ octahedron]"}, "lowest_mixture_of_other_formulas": [{"formula": "Ta2C", "space_group": "P-3m1", "share_of_atoms": 0.429, "formation_energy_eV_per_atom": -0.698, "structure_is_from": "the Materials Project"}, {"formula": "TaZn2", "space_group": "P6_3/mmc", "share_of_atoms": 0.398, "formation_energy_eV_per_atom": -0.16, "structure_is_from": "the Materials Project"}, {"formula": "TaZn16", "space_group": "Cmcm", "share_of_atoms": 0.173, "formation_energy_eV_per_atom": -0.029, "structure_is_by_analogy": true}], "energy_above_that_mixture_meV_per_atom": -26}, "notes_on_the_results": {"notes": ["The relaxed crystal is itself among the listed phases, one from Alexandria.", "No lower state came from starting with parallel spins.", "With spin–orbit coupling it has no gap, as the last band that the electrons could fill and the next overlap by at least 0.05 eV. Without it there is none, as they overlap by at least 0.10 eV. The two overlaps come from different k-points, so a change in them needn't all be the coupling's. With so many states at the Fermi level, that doesn't mean that it is near a gap."]}, "run_times": {"relaxation_and_ground_state": ["The learned potential PET-MAD, first guess at the structure, which DFT may not use (28 atoms): 15 s on 4 vCPUs (AMD EPYC).", "r²SCAN single point, 5 runs (28 atoms): from 11 s (5×5×5 k-mesh, light settings) to 40 s (6×6×6 k-mesh) on 4 vCPUs, summing to 1.9 min.", "r²SCAN relaxation (28 atoms, 5×5×5 k-mesh, 5 steps): 16 s on 16 vCPUs (AMD EPYC).", "r²SCAN single point with band energies (28 atoms, 5×5×5 k-mesh, bands at 29 k-points): 11 s on 16 vCPUs (AMD EPYC).", "r²SCAN single point with density of states (28 atoms, 4×4×4 k-mesh, 8×8×8 k-mesh for the density of states): 34 s on 4 vCPUs (AMD EPYC).", "r²SCAN+SOC single point with density of states (28 atoms, 4×4×4 k-mesh, 8×8×8 k-mesh for the density of states): 4.5 min on 16 vCPUs (AMD EPYC).", "r²SCAN+SOC single point with band energies (28 atoms, 4×4×4 k-mesh, bands at 10 k-points): 3 s on one H100 GPU.", "Together these used 91 vCPU-minutes and 3 s of an H100."]}}